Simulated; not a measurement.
{"formula": "MgMn5Br12", "space_group": "C2/m", "property": "electric field gradients and quadrupole couplings", "method": {"name": "r²SCAN+U+rVV10 (U = 1.7 eV on Mn)", "program": "dft", "known_error": "In our tests on 74 crystals, none a known magnet or with a U, 83 quadrupole couplings lay typically 10% from the measured ones, but small ones can be far off, and in four salts with nearly degenerate d orbitals Fe's Mössbauer splittings were mostly 1.6 to 3 times too large."}, "notes": ["The gradients are for atoms at rest. Vzz is the tensor's principal value of largest size. A coupling is the size of eQVzz/h, for the isotope's tabulated quadrupole moment Q (Stone, IAEA, INDC(NDS)-0833, 2021). A site's number counts its element's sites in the structure's order.", "The gradients are those of the magnetic state, whose order, uneven filling of the orbitals or slight distortion can give a site a gradient or an asymmetry that the structure's symmetry forbids. Where it makes a site's atoms differ, the largest is given. An NQR line leaves out the hyperfine field of that order, which would split it.", "The remaining notes are on the crystal's structure and ground state.", "In our tests on five chlorides and bromides, the gap in r²SCAN with a U was up to 1.5 eV too narrow.", "r²SCAN+U+rVV10 can choose the wrong magnetic order, or give one to a crystal that really has none."], "caution": "The crystal's structure or ground state is in some doubt; see the notes after the results.", "structure": {"cell": {"a": 6.678, "b": 11.568, "c": 12.71, "beta": 100.08}, "sites": [["Mg", "2a", 0, 0, 0], ["Mn", "2d", 0, 0.5, 0.5], ["Mn", "4g", 0, 0.3333, 0], ["Mn", "4h", 0, 0.1667, 0.5], ["Br", "4i", 0.2072, 0, 0.6214], ["Br", "4i", 0.3709, 0, 0.1206], ["Br", "8j", 0.1252, 0.1654, 0.8794], ["Br", "8j", 0.2071, 0.3333, 0.6214]], "relaxed_in": "r²SCAN+U+rVV10 (U = 1.7 eV on Mn)", "starting_structure": "a guess, made by putting other elements into another crystal's structure, and relaxing or resizing it with learned potentials"}, "values": {"sites": {"Mg": {"Vzz_1e21_V_per_m2": 0.092, "asymmetry": 0.01, "isotope": "25Mg", "quadrupole_coupling_size_MHz": 0.443, "highest_NQR_line_MHz": 0.133}, "Mn1": {"Vzz_1e21_V_per_m2": 0.29, "asymmetry": 0.03, "isotope": "55Mn", "quadrupole_coupling_size_MHz": 2.32, "highest_NQR_line_MHz": 0.696}, "Mn2": {"Vzz_1e21_V_per_m2": 0.4, "asymmetry": 0.0, "isotope": "55Mn", "quadrupole_coupling_size_MHz": 3.15, "highest_NQR_line_MHz": 0.946}, "Mn3": {"Vzz_1e21_V_per_m2": 0.29, "asymmetry": 0.02, "isotope": "55Mn", "quadrupole_coupling_size_MHz": 2.32, "highest_NQR_line_MHz": 0.695}, "Br1": {"Vzz_1e21_V_per_m2": -3.09, "asymmetry": 0.01, "Vzz_axis": "at 56° to its shortest bond (to Mn)", "isotope": "79Br", "quadrupole_coupling_size_MHz": 23.1, "highest_NQR_line_MHz": 11.5}, "Br2": {"Vzz_1e21_V_per_m2": -3.73, "asymmetry": 0.29, "Vzz_axis": "at 41° to its shortest bond (to Mg)", "isotope": "79Br", "quadrupole_coupling_size_MHz": 27.9, "highest_NQR_line_MHz": 14.1}, "Br3": {"Vzz_1e21_V_per_m2": -3.74, "asymmetry": 0.29, "Vzz_axis": "at 41° to its shortest bond (to Mg)", "isotope": "79Br", "quadrupole_coupling_size_MHz": 27.9, "highest_NQR_line_MHz": 14.1}, "Br4": {"Vzz_1e21_V_per_m2": -3.1, "asymmetry": 0.01, "Vzz_axis": "at 56° to its shortest bond (to Mn)", "isotope": "79Br", "quadrupole_coupling_size_MHz": 23.1, "highest_NQR_line_MHz": 11.6}}}, "ground_state": {"method": "r²SCAN+U+rVV10", "program": "dft", "energy_above_hull_meV_per_atom": 0, "magnetic_order": "ferrimagnetic", "kind_of_order_is_decided_in_this_method": false}, "notes_on_the_results": {"notes": ["By Löwdin's projections, Br2's p orbital along the axis of Vzz holds 1.89 electrons, and the two across it 1.86 each on average; Br3's p orbital along the axis of Vzz holds 1.89 electrons, and the two across it 1.86 each on average; Br4's p orbital along the axis of Vzz holds 1.88 electrons, and the two across it 1.85 each on average. These counts move charge from anions to cations, so they compare only between sites with like neighbours, and to about 0.03 electron. In our tests an imbalance of under 0.2 electron followed the gradient poorly.", "The remaining notes are on the crystal's structure and ground state.", "The magnetic order is undecided, since the lowest states are too close to rank with confidence.", "The gap depends on the order: in r²SCAN+U+rVV10 and on the same k-points, another state, with opposed spins and no net moment, has a gap that is 0.38 eV wider."]}, "run_times": {"this_property": ["r²SCAN+U+rVV10 single point with electric field gradients (18 atoms, 96 k-points, spin-polarised): 66 s on 16 vCPUs (Intel Xeon).", "r²SCAN+U+rVV10 single point (18 atoms, 96 k-points, spin-polarised): 77 s on 16 vCPUs (Intel Xeon).", "Together these used 38 vCPU-minutes."]}}